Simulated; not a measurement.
{"formula": "Mg2(SeO3)F2", "space_group": "Pnma", "property": "point defect", "of": {"defect": "Al on Mg's site"}, "method": {"name": "HSE06 supercell at one k-point, with the atoms held where r²SCAN left them after a search in PBEsol, and corrected for its size", "program": "VASP 6.6.1, with our DFT code for the band gap and the permittivities, and pydefect 0.10.1 for the correction"}, "notes": ["Charges from +1 to −3 were calculated, in a supercell of 128 atoms whose images lie 12.4 Å apart. There, at one mean-value k-point, away from Γ, VASP relaxed 19 defect structures with PBEsol, and then, with r²SCAN, the best at each charge that the defect held. A relaxation stops, often at its first step in the second functional, once it is predicted to gain under 4 meV more in the first or 8 meV in the second, and that gain is counted. One that runs out of steps may have up to 50 meV left. The size correction (after Kumagai and Oba) uses a static permittivity of 5.6 to 7.3 by axis.", "This Al has its usual valence at a charge of +1, so at −3 the last electrons may be trapped on the host's atoms beside it. Only the nearest neighbours are listed, so longer bonds may be left out.", "The remaining notes are on the crystal's structure and ground state.", "The gap in r²SCAN is typically 20 to 30% too narrow, by our tests."], "caution": "Some of these results are doubtful; see the notes after them.", "values": {"host_band_gap_eV": 6.81, "stable_charges": [1, 0, -1, -3], "transition_levels": [{"charges": "+1/0", "above_valence_band_eV": 4.77, "below_conduction_band_eV": 2.04}, {"charges": "0/-1", "above_valence_band_eV": 4.86, "below_conduction_band_eV": 1.95}, {"charges": "-1/-3", "above_valence_band_eV": 5.94, "below_conduction_band_eV": 0.87}]}, "structure": {"cell": {"a": 7.156, "b": 10.107, "c": 5.193}, "sites": [["Mg", "8d", 0.0938, 0.0629, 0.2469], ["Se", "4c", 0.3193, 0.25, 0.8477], ["O", "4c", 0.163, 0.25, 0.1027], ["O", "8d", 0.0407, 0.621, 0.4273], ["F", "8d", 0.159, 0.5417, 0.9251]], "relaxed_in": "r²SCAN", "starting_structure": "a guess, made by putting other elements into another crystal's structure, and relaxing or resizing it with learned potentials"}, "ground_state": {"method": "r²SCAN", "program": "our DFT code", "energy_above_hull_meV_per_atom": 0, "magnetic_order": "none"}, "notes_on_the_results": {"notes": ["VASP then ran HSE06 on five of the defect's structures and on the perfect cell, with the atoms held. Those are the states that were stable in r²SCAN or might become so, and the hybrid hasn't tested any other charge. The valence-band top is the perfect cell's highest level, moved by r²SCAN's step from its k-point to the true top, and the gap of 6.8 eV is HSE06's by our DFT code.", "As the Fermi level rises through the gap, the defect's charge goes from +1 to 0, then −1, then −3. (+1/0) lies 4.77 eV above the valence-band top and 2.04 eV below the conduction-band bottom. (0/−1) lies 4.86 eV above the valence-band top and 1.95 eV below the conduction-band bottom. (−1/−3) lies 5.94 eV above the valence-band top and 0.87 eV below the conduction-band bottom. It takes more than one electron at once (negative U), and there the charge −2 lies 0.45 eV higher.", "Counting from the valence-band top, the study from r²SCAN's energies, in the same gap, has (+1/0) at 4.60 eV; (0/−1) at 4.87 eV; (−1/−3) at 5.85 eV.", "At a charge of +1, it has 3 F at 1.87 Å and 3 O at 1.87 to 1.95 Å, where Mg had 3 F at 2.02 Å and 3 O at 2.03 to 2.12 Å. At a charge of 0, with one unpaired electron and 80% of the atoms' spin on one Se and one O, it has 3 O at 1.74 to 2.04 Å and 3 F at 1.92 Å, where Mg had 3 F at 2.02 Å and 3 O at 2.03 to 2.12 Å. At a charge of −1, it has 3 O at 1.69 to 2.09 Å and 3 F at 1.94 Å, where Mg had 3 F at 2.02 Å and 3 O at 2.03 to 2.12 Å, and one Se atom has moved 0.7 Å away from the defect's site. At a charge of −3, it has 3 O at 1.72 to 1.99 Å and 2 F at 1.93 to 2.11 Å, where Mg had 3 F at 2.02 Å and 3 O at 2.03 to 2.12 Å (of which 1 F is now 2.55 Å away), and lies 0.5 Å off the site, and 2 O atoms have moved 0.8 to 1.0 Å off their sites.", "The charge 0 is stable by only 0.05 eV, which is within this method's error, so it may not be stable at all. In the study in r²SCAN, the last electron at a charge of −3 is bound hardly more deeply, if at all, than one that traps itself in the perfect crystal, which gains 1.47 eV with its self-interaction avoided. So it may belong or pass to the host, and that charge may not be stable. HSE06 often makes so wide a gap too narrow, by a few tenths of an eV or, in the widest, by over 2 eV, so levels may lie further from one edge or both than is given, and one just inside the true gap may be missed."], "on_the_method": {"known_error": "Twenty donors' levels were 0.13 eV from measured ones on average, but the eight deeper than 0.1 eV were 0.3 off and the worst 1.2."}}, "run_times": {"this_property": ["Our DFT code, r²SCAN single point (32 atoms, 36 k-points): 8 s on 4 vCPUs (AMD EPYC).", "Our DFT code, HSE06 single point with band energies (32 atoms, 18 k-points, bands at 4 k-points): 2.4 min on 16 vCPUs (Intel Xeon).", "Our DFT code, r²SCAN single point with band energies (32 atoms, 64 k-points, bands at 4 k-points): 14 s on 16 vCPUs (Intel Xeon).", "Our DFT code, r²SCAN DFPT Γ-point phonons, permittivity and Born charges with their ground state (32 atoms, 36 k-points, further k-points of its own for the field's response): 78 s on 16 vCPUs (AMD EPYC).", "pydefect, finite-size charge corrections, 24 runs: 2 to 5 s each on 4 vCPUs (AMD EPYC), summing to 81 s.", "Its runs, timed or not, include those on the perfect crystal, and the semilocal search for the defect's structures."]}}